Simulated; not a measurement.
{"formula": "Fe3B7O13Cl", "space_group": "R3c", "property": "phonon spectrum", "method": {"name": "harmonic phonons by finite displacements in r²SCAN+U", "program": "The DFT code for the forces and phonopy 4.13 for the interpolation, with our own scripts for the force constants and sums", "known_error": "In our tests of r²SCAN on magnetic insulators, mostly with a U, the highest optical frequency at Γ, without any longitudinal shift, was typically 1% from the measured one and at worst 35% (17 crystals), and the entropy, which lacks the spins' part, up to 22% too low (4)."}, "notes": ["The force constants are from frozen waves at 4 distinct wavevectors, on a superlattice that is at least 17 Å across.", "The LO–TO splitting is from Born charges and ε∞ found by perturbation theory with PBEsol+U, on the crystal as relaxed in PBEsol+U, with a U of 3.5 eV on Fe, so the longitudinal modes and the highest frequency are less sure than the rest.", "The optical frequencies at Γ are without the shift of the longitudinal modes.", "The sums over the modes are given whether or not the crystal survives to each temperature, and leave out anharmonicity, thermal expansion and the spins' part.", "An instability between the calculated wavevectors could be missed, as could a weak one to a uniform strain.", "The Debye temperature is that of a Debye spectrum with the same mean frequency, and can lie far from the usual one, which rests on the sound waves.", "The dispersion's lines are in the reciprocal axes of the conventional cell, and run from Γ up to the wave that doubles the primitive cell. A point with * is interpolated, which is least sure for the lowest branches, and can make a real mode imaginary. At ζ = 0 the longitudinal modes have their shift for that direction. Only the lowest and the highest modes are listed, and … stands for the rest.", "Wavevectors q are in the reciprocal axes of the conventional cell.", "The remaining notes are on the crystal's structure and ground state.", "In our tests on oxides, the gap in r²SCAN with a U missed measured ones by 0.5 eV on average, and was about as often too wide as too narrow.", "r²SCAN+U can choose the wrong magnetic order, or give one to a crystal that really has none.", "With a U, an order of the d orbitals can distort a crystal far more than it really does."], "caution": "Some of these results are doubtful; see the notes after them.", "structure": {"cell": {"a": 8.64, "c": 21.052}, "sites": [["Fe", "18b", 0.0382, 0.5184, 0], ["B", "6a", 0, 0, 0.1095], ["B", "18b", 0.0051, 0.501, 0.2558], ["B", "18b", 0.0997, 0.2023, 0.4773], ["O", "6a", 0, 0, 0.493], ["O", "18b", 0.0009, 0.1592, 0.6121], ["O", "18b", 0.0231, 0.2246, 0.9185], ["O", "18b", 0.0304, 0.4443, 0.6943], ["O", "18b", 0.0752, 0.3786, 0.1354], ["Cl", "6a", 0, 0, 0.2738]], "relaxed_in": "r²SCAN+U (U = 2.5 eV on Fe)", "starting_structure": "a calculated one from the Materials Cloud three-dimensional crystals database, as copied in the data set Massive Atomic Diversity"}, "values": {"has_imaginary_modes": false, "highest_frequency_cm-1": 1393, "optical_frequencies_at_gamma_cm-1": [95, 95, 111, 127, 127, 135, 158, 158, 164, 164, 166, 167, 170, 184, 184, 186, 186, 191, 201, 201, 201, 205, 210, 210, 218, 218, 223, 227, 227, 238, 245, 245, 250, 290, 305, 305, 311, 340, 340, 349, 353, 353, 368, 373, 373, 386, 397, 397, 423, 423, 438, 448, 451, 451, 464, 464, 490, 491, 491, 516, 520, 520, 526, 534, 550, 558, 558, 579, 589, 589, 608, 608, 609, 609, 618, 626, 626, 638, 644, 664, 664, 673, 674, 712, 712, 728, 728, 732, 751, 751, 759, 786, 791, 791, 800, 800, 841, 841, 844, 868, 868, 879, 879, 907, 908, 908, 926, 926, 928, 944, 955, 985, 985, 1004, 1008, 1008, 1013, 1015, 1042, 1045, 1045, 1059, 1059, 1060, 1072, 1072, 1073, 1123, 1124, 1124, 1124, 1169, 1169, 1175, 1193, 1193, 1193, 1360, 1360, 1370, 1370], "highest_longitudinal_frequency_at_gamma_cm-1": 1393, "frequencies_at_zone_boundary_cm-1": {"q = (0, 0, 3/2)": [85, 85, 85, 85, 114, 114, 141, 141, 141, 141, 173, 173, 175, 175, 175, 175, 181, 181, 189, 189, 189, 189, 193, 193, 220, 220, 225, 225, 225, 225, 254, 254, 258, 258, 258, 258, 279, 279, 298, 298, 298, 298, 334, 334, 361, 361, 361, 361, 407, 407, 407, 407, 425, 425, 456, 456, 460, 460, 460, 460, 512, 512, 512, 512, 522, 522, 537, 537, 537, 537, 549, 549, 612, 612, 614, 614, 614, 614, 646, 646, 659, 659, 669, 669, 669, 669, 726, 726, 726, 726, 762, 762, 765, 765, 765, 765, 809, 809, 824, 824, 824, 824, 870, 870, 870, 870, 917, 917, 917, 917, 922, 922, 958, 958, 974, 974, 974, 974, 1018, 1018, 1035, 1035, 1075, 1075, 1075, 1075, 1095, 1095, 1103, 1103, 1103, 1103, 1157, 1157, 1176, 1176, 1176, 1176, 1192, 1192, 1365, 1365, 1365, 1365], "q = (0, 1/2, 1)": [87, 98, 104, 109, 111, 114, 115, 120, 148, 155, 159, 160, 170, 174, 179, 183, 185, 186, 193, 193, 196, 201, 201, 204, 212, 217, 225, 228, 233, 244, 251, 255, 258, 260, 264, 272, 280, 280, 292, 297, 301, 318, 318, 322, 348, 363, 373, 384, 392, 393, 396, 411, 414, 424, 432, 446, 448, 462, 465, 466, 477, 502, 503, 511, 523, 526, 534, 543, 545, 552, 566, 580, 587, 599, 599, 617, 633, 638, 642, 648, 654, 656, 658, 662, 679, 688, 711, 718, 731, 738, 742, 760, 763, 780, 783, 788, 791, 810, 818, 826, 835, 836, 849, 866, 880, 887, 906, 908, 911, 919, 928, 938, 950, 962, 970, 974, 980, 1006, 1007, 1011, 1036, 1038, 1042, 1057, 1074, 1076, 1089, 1100, 1103, 1107, 1117, 1124, 1126, 1141, 1155, 1163, 1173, 1186, 1207, 1215, 1356, 1361, 1375, 1389], "q = (1/2, 0, 1/2)": [88, 88, 99, 99, 110, 110, 128, 128, 144, 144, 171, 171, 174, 174, 181, 181, 183, 183, 190, 190, 192, 192, 202, 202, 213, 213, 218, 218, 232, 232, 242, 242, 252, 252, 268, 268, 277, 277, 304, 304, 318, 318, 336, 336, 358, 358, 370, 370, 390, 390, 396, 396, 432, 432, 452, 452, 459, 459, 472, 472, 482, 482, 505, 505, 514, 514, 538, 538, 554, 554, 582, 582, 597, 597, 609, 609, 623, 623, 652, 652, 655, 655, 662, 662, 674, 674, 717, 717, 721, 721, 752, 752, 774, 774, 791, 791, 798, 798, 816, 816, 832, 832, 875, 875, 884, 884, 904, 904, 915, 915, 941, 941, 951, 951, 970, 970, 1006, 1006, 1013, 1013, 1036, 1036, 1054, 1054, 1068, 1068, 1074, 1074, 1100, 1100, 1113, 1113, 1148, 1148, 1164, 1164, 1178, 1178, 1208, 1208, 1364, 1364, 1379, 1379]}, "dispersion_cm-1": {"(ζ, 0, 0)": {"ζ = 0": [0, 0, 0, 95, 95, 111, 127, 127, 135, 158, 159, 164, 164, 166, 167, 170, 184, 186, 186, "…", 1193, 1219, 1360, 1370, 1370, 1393], "ζ = 3/4*": [83, 88, 95, 102, 110, 112, 125, 134, 140, 159, 161, 162, 167, 172, 177, "…", 1213, 1362, 1368, 1368, 1376], "ζ = 3/2": [87, 98, 104, 109, 111, 114, 115, 120, 148, 155, 159, 160, 170, 174, 179, "…", 1215, 1356, 1361, 1375, 1389]}, "(ζ, ζ, 0)": {"ζ = 0": [0, 0, 0, 95, 95, 111, 127, 127, 135, 158, 159, 164, 164, 166, 167, 170, 184, 186, 186, "…", 1193, 1219, 1360, 1370, 1370, 1393], "ζ = 1/3*": [90, 97, 102, 107, 112, 112, 127, 138, 149, 152, 160, 163, 166, 178, 181, "…", 1212, 1359, 1361, 1381, 1383], "ζ = 1/2": [87, 98, 104, 109, 111, 114, 115, 120, 148, 155, 159, 160, 170, 174, 179, "…", 1215, 1356, 1361, 1375, 1389]}, "(0, 0, ζ)": {"ζ = 0": [0, 0, 0, 95, 95, 111, 127, 127, 135, 158, 158, 164, 164, 167, 169, 171, 184, 184, 186, 186, 192, 201, 201, 201, "…", 1188, 1193, 1193, 1193, 1360, 1360, 1370, 1370], "ζ = 3/4*": [54, 54, 89, 93, 93, 112, 128, 128, 139, 158, 158, 168, 168, 170, 173, 180, 180, 180, 185, 185, 194, 194, 195, "…", 1187, 1187, 1190, 1192, 1362, 1362, 1368, 1368], "ζ = 3/2": [85, 85, 85, 85, 114, 114, 141, 141, 141, 141, 173, 173, 175, 175, 175, 175, 181, 181, 189, 189, 189, 189, 193, 193, 220, 220, 225, 225, 225, 225, 254, 254, 258, 258, 258, 258, 279, 279, 298, 298, 298, 298, 334, 334, "…", 1103, 1103, 1103, 1103, 1157, 1157, 1176, 1176, 1176, 1176, 1192, 1192, 1365, 1365, 1365, 1365]}}, "density_of_states": {"bin_width_cm-1": 100, "percent_of_modes": [2, 14, 11, 8, 8, 8, 8, 8, 6, 8, 8, 7, 1, 3]}, "mean_frequency_cm-1": 612, "mean_frequency_by_element_cm-1": {"Fe": 190, "B": 868, "O": 605, "Cl": 164}, "debye_temperature_of_the_mean_frequency_K": 1173, "widest_gap_cm-1": 137, "branch_groups": [{"branches": 86, "range_cm-1": [0, 688], "kinetic_energy_percent": {"O": 57, "Fe": 21, "B": 16}}, {"branches": 20, "range_cm-1": [711, 888], "kinetic_energy_percent": {"O": 75, "B": 25}}, {"branches": 14, "range_cm-1": [902, 1018], "kinetic_energy_percent": {"B": 52, "O": 48}}, {"branches": 20, "range_cm-1": [1032, 1219], "kinetic_energy_percent": {"B": 67, "O": 32}}, {"branches": 4, "range_cm-1": [1356, 1393], "kinetic_energy_percent": {"B": 73, "O": 27}}], "zero_point_energy_meV_per_atom": 113.7, "vibrational_free_energy_meV_per_atom": {"50 K": 114, "100 K": 113, "200 K": 108, "298 K": 99, "600 K": 43, "1000 K": -79}, "vibrational_entropy_J_per_K_mol_atoms": {"50 K": 0.4, "100 K": 2.3, "200 K": 6.9, "298 K": 11.5, "600 K": 23.5, "1000 K": 34.6}, "isochoric_heat_capacity_J_per_K_mol_atoms": {"50 K": 1.3, "100 K": 4.3, "200 K": 9.5, "298 K": 13.6, "600 K": 20.3, "1000 K": 23.0}, "isochoric_specific_heat_at_298_K_J_per_g_K": 0.669, "mean_on_site_force_constant_N_per_m": {"Fe": 149, "B": 543, "O": 425, "Cl": 61}, "rms_displacement_along_one_axis_at_298_K_Å": {"Fe": 0.077, "B": 0.062, "O": 0.066, "Cl": 0.101}, "rms_displacement_along_one_axis_at_0_K_Å": {"Fe": 0.043, "B": 0.049, "O": 0.049, "Cl": 0.056}, "rms_displacement_by_axis_at_298_K_Å": {"Fe": {"c": 0.079, "perpendicular to c": 0.076}, "B": {"c": 0.065, "perpendicular to c": 0.061}, "O": {"c": 0.069, "perpendicular to c": 0.064}, "Cl": {"c": 0.111, "perpendicular to c": 0.096}}}, "ground_state": {"method": "r²SCAN+U", "program": "dft", "energy_above_hull_meV_per_atom": 0, "magnetic_order": "antiferromagnetic"}, "notes_on_the_results": {"notes": ["The zone's boundary is listed only where a wave doubles the cell. The softest mode there has 55% of its kinetic energy on Fe, 21% on O and 17% on Cl, and moves the atoms mostly perpendicular to c. Cl moves furthest.", "The forces are those of its calculated antiferromagnetic order at 0 K.", "Its d or f orbitals are ordered, and how its modes split depends on which of their states the search found.", "The remaining notes are on the crystal's structure and ground state.", "The crystal's relaxation moved far from the starting structure.", "The crystal's relaxation began in space group F-43c with 48 atoms in the primitive cell, and didn't keep that symmetry."]}, "run_times": {"this_property": ["r²SCAN+U single point, 219 runs (spin-polarised): from 44 s (48 atoms, 4×4×4 k-mesh) to 6.8 min (96 atoms, 32 k-points) on 16 vCPUs, summing to 12 h.", "PBEsol+U single point, 3 runs (48 atoms, spin-polarised): from 14 s (3×3×3 k-mesh) to 39 s (108 k-points) on 16 vCPUs (AMD EPYC), summing to 75 s.", "PBEsol+U search for the lowest filling of the orbitals (48 atoms, 9 k-points, spin-polarised, light settings): 2.8 min on 4 vCPUs (AMD EPYC).", "PBEsol+U relaxation (48 atoms, 3×3×3 k-mesh, spin-polarised, 6 steps): 38 s on 16 vCPUs (AMD EPYC).", "PBEsol+U single point with band energies, 2 runs (48 atoms, 108 k-points, spin-polarised): 52 s (bands at 25 k-points) and 71 s (bands at 44 k-points) on 16 vCPUs (AMD EPYC).", "PBEsol+U DFPT permittivity and Born charges with their ground state (48 atoms, 3×3×3 k-mesh, spin-polarised): 11 min on 16 vCPUs (AMD EPYC).", "phonopy, phonon spectrum and thermal properties from given force constants (48 atoms): 12 s on 4 vCPUs (AMD EPYC).", "phonopy, phonon density of states from given force constants (48 atoms): 4 s on 4 vCPUs (AMD EPYC).", "phonopy, phonon dispersion from given force constants (48 atoms): 3 s on 4 vCPUs (AMD EPYC).", "Together these used 195 vCPU-hours."]}}